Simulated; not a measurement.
{"formula": "V3PtC", "space_group": "Pm-3m", "property": "Bader charges", "method": {"name": "r²SCAN, with Bader's analysis of the density", "program": "our DFT code", "known_error": "In our tests on over 100 crystals, our DFT code's and VASP's mean charges of an element differed by 0.01 e in the median, and by about 0.3 e at most, in perchlorates, where our DFT code's match a calculation with all the electrons."}, "notes": ["A Bader charge is not an oxidation state: in a salt it's usually smaller, and in an alloy it also counts how the atoms share the space.", "Our own script averages the atoms' charges, and gives any maximum of the density on a bond between two like atoms of a non-metal or metalloid to those atoms.", "Electrons between the atoms, as in an electride, count as an atom's unless the density has a maximum there.", "The values leave out spin–orbit coupling.", "The remaining notes are on the crystal's structure and ground state.", "r²SCAN can give a metal moments that are too large, or that the real one lacks, and can choose the wrong order."], "caution": "The crystal's structure or ground state is in some doubt; see the notes after the results.", "values": {"mean_charges_e": {"V": 1.29, "Pt": -1.87, "C": -1.99}, "mean_basin_volumes_Å3": {"V": 9.4, "Pt": 23.6, "C": 10.5}}, "structure": {"cell": {"a": 3.963}, "sites": [["V", "3c", 0, 0.5, 0.5], ["Pt", "1a", 0, 0, 0], ["C", "1b", 0.5, 0.5, 0.5]], "relaxed_in": "r²SCAN", "starting_structure": "a calculated one from the Alexandria database"}, "ground_state": {"method": "r²SCAN", "program": "our DFT code", "energy_above_hull_meV_per_atom": 70, "magnetic_order": "antiferromagnetic"}, "notes_on_the_results": {"notes": ["The remaining notes are on the crystal's structure and ground state.", "In its magnetic order, a distortion shifts atoms by up to 0.02 Å, which is averaged out in the structure that is given."]}, "run_times": {"this_property": ["Our DFT code, r²SCAN single point with Bader charges (10 atoms, 1,024 k-points, spin-polarised): 33 s on 16 vCPUs (AMD EPYC)."]}}